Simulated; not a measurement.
{"formula": "Y2Ni3RhAs4", "space_group": "P-4m2", "property": "optical response and colour of a metal", "method": {"name": "r²SCAN", "program": "dft", "known_error": "In our tests on 21 metals, its reflectance near 633 nm missed the measured one by 4 percentage points in the median, but by 19 to 28 in copper, TiN and AuAl₂, and in an earlier test by 38 in VN."}, "notes": ["The spectrum is that of independent particles, without local fields or spin–orbit coupling. The free electrons' damping isn't calculated, but taken as 0.1 eV. The transitions between bands are smeared by 0.1 eV, and their lifetimes, which would smooth peaks and dips, are left out.", "A reflectance is a flat surface's at normal incidence, and the colour is that of its mirror reflection in daylight. They and ε are means over polarisations. The film is free-standing and has that mean ε, and the sunlight is AM1.5G. The sphere is far smaller than the wavelength, and a value for a range is a mean over photon energy.", "The lowest plasmon is taken as the first energy at which ε₁ rises through zero with an ε₂ under 2, or under 5 if that zero is sharp. The strongest peak of energy loss can lie far higher. Over 8 eV ε₁ often grazes zero, so the plasmon can be many eV wide, and another zero could have counted. Its energy hasn't been tested against measurement."], "structure": {"cell": {"a": 4.168, "c": 9.4}, "sites": [["Y", "2g", 0, 0.5, 0.2536], ["Ni", "1a", 0, 0, 0], ["Ni", "2g", 0, 0.5, 0.6171], ["Rh", "1b", 0.5, 0.5, 0], ["As", "1c", 0.5, 0.5, 0.5], ["As", "1d", 0, 0, 0.5], ["As", "2g", 0, 0.5, 0.8623]], "relaxed_in": "r²SCAN", "starting_structure": "a calculated one from the Alexandria database"}, "values": {"unscreened_plasma_energy_of_free_electrons_eV": 3.53, "least_unscreened_plasma_energy_over_polarisations_eV": 2.89, "polarisation_of_plasmon_and_onset": "across c", "lowest_plasmon_eV": 17.99, "interband_onset_eV": null, "reflectance_percent": {"450 nm": 47, "550 nm": 51, "633 nm": 52, "650 nm": 52}, "permittivity_at_633_nm": {"ε1": 0.43, "ε2": 19}, "interband_ε2": {"0.5 eV": 48, "0.75 eV": 58, "1 eV": 33, "1.25 eV": 26, "1.5 eV": 19, "2 eV": 18, "3 eV": 13, "5 eV": 9.1}, "colour_CIELAB": {"L*": 77, "a*": -1, "b*": 3, "C*": 4}, "sunlight_absorbed_by_an_opaque_piece_percent": 44, "daylight_through_a_10_nm_film_percent": 26, "width_of_hyperbolic_range_eV": 0.0, "absorption_of_a_small_sphere_in_water_um2_per_um3": {"400 to 700 nm": 17, "700 to 1350 nm": 6.1}, "mean_interband_ε2_from_800_to_2500_nm": 37}, "ground_state": {"method": "r²SCAN", "program": "dft", "energy_above_hull_meV_per_atom": 72, "magnetic_order": "none"}, "notes_on_the_results": {"notes": ["The free electrons' plasma energy is 3.53 eV (3.8 across c and 2.9 along c). The plasmon is given for light polarised across c, where the crystal conducts best. That polarisation's ε₁ first rises through zero at 1.71 eV, but with an ε₂ of 19 that is too damped to count as a plasmon. The lowest zero that is sharp, or has little loss, is the plasmon at 17.99 eV.", "Up to 8 eV, the mean ε₂ of the transitions between bands has local peaks of 11 at 4.6 eV and 8.8 at 6.6 eV. For light polarised across c, the ε₂ of the transitions between bands is already over 1 at 0.3 eV, the lowest energy that is looked at, so no onset is given. A clear window, in which it stays under 1 just above the plasmon, is looked for only where the plasmon lies under 5 eV.", "The absorption of a small sphere of it in water has no strong, clear peak between 0.5 and 5 eV, but rises to 53 μm² per μm³ by 5 eV. The sphere's plasmon needs ε₁ near −3.5 and a small ε₂.", "From 2.20 eV to 2.90 eV, ε₁ is negative for one polarisation and positive for another, and that is the widest of several such stretches. But to count as hyperbolic it has to be larger in size than ε₂ in both, and no such range is 0.05 eV wide. Within that stretch it comes nearest at 2.39 eV, where ε is −1.9 + 17i across c and 1.6 + 16i along c."]}, "run_times": {"this_property": ["r²SCAN single point with independent-particle optics (10 atoms, 384 k-points, 192-point k-mesh for the optics, 158 bands, k·p interpolation between the k-points): 1.9 min on 4 vCPUs (AMD EPYC)."]}}